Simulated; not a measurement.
{"formula": "Cs2PbZn2Te4", "space_group": "C2/m", "property": "relaxed structure and formation energy", "method": {"name": "r²SCAN+rVV10", "program": "dft"}, "notes": ["A learned potential took the relaxation's first steps, and DFT finished it. No distortion of lower symmetry was looked for, except any that an order of spins or orbitals brings, so the crystal may be unstable against one.", "The values with spin–orbit coupling rest on a further run, with no atom moved. All the others leave it out. In our tests on four compounds of Pb, formation energies lay 0.12 eV per atom below measured enthalpies on average without the coupling, and 0.03 below with it.", "The hull is built from a list of measured and predicted phases of these elements, in the same method. Most of those were relaxed by a learned potential and then loosely by DFT, which in a few left the potential's cell as it was.", "Without spin–orbit coupling, which lowers free atoms of Tl, Pb, Bi and Po, the cohesive energy is too high.", "A label such as Te1 counts that element's sites, in the structure's order.", "The formation energy is relative to bcc Cs, fcc Pb, hcp Zn and trigonal Te.", "Our list of phases has no other structure of this formula, so none was compared.", "Without spin–orbit coupling, a narrow gap in r²SCAN+rVV10 of a compound of Sb, Te, Hg or Tl can be too wide as well as too narrow.", "With spin–orbit coupling a gap in r²SCAN+rVV10 is usually too narrow, so it needn't be nearer the real one than the gap without."], "values": {"formation_energy_eV_per_atom": -0.826, "energy_above_hull_meV_per_atom": 13, "cohesive_energy_eV_per_atom": 2.83, "band_gap_eV": 1.0, "gap_is_direct": false, "least_direct_gap_eV": 1.31, "density_g_per_cm3": 5.72, "volume_Å3_per_atom": 35.95, "magnetic_order": "none", "formation_energy_with_spin_orbit_eV_per_atom": -0.798, "band_gap_with_spin_orbit_eV": 0.87, "least_direct_gap_with_spin_orbit_eV": 1.05, "dimensions_of_bonding": 3, "is_polar": false, "nearest_neighbours_Å": {"Zn–Te": 2.59, "Pb–Te": 3.23, "Cs–Te": 3.8}, "neighbours": {"Cs": "7 Te at 3.80 to 4.00 Å", "Pb": "6 Te (4 at 3.23 and 2 at 3.29 Å) [PbTe₆ octahedron, angles 86 to 94°]", "Zn": "4 Te (1 at 2.59, 2 at 2.74 and 1 at 2.77 Å) [ZnTe₄ tetrahedron, angles 103 to 113°]", "Te1": "3 Zn (2 at 2.74 and 1 at 2.77 Å), 1 Pb at 3.29 Å and 3 Cs (2 at 3.89 and 1 at 4.00 Å)", "Te2": "1 Zn at 2.59 Å, 2 Pb at 3.23 Å and 4 Cs (2 at 3.80 and 2 at 3.84 Å)"}, "shortest_distances_of_other_pairs_Å": {"Zn–Zn": 3.43, "Pb–Zn": 3.76}, "lowest_mixture_of_other_formulas": [{"formula": "Cs2Zn3Te4", "space_group": "Ibam", "share_of_atoms": 0.5, "formation_energy_eV_per_atom": -0.86, "structure_is_by_analogy": true}, {"formula": "Cs2ZnTe2", "space_group": "Ibam", "share_of_atoms": 0.278, "formation_energy_eV_per_atom": -1.08, "structure_is_by_analogy": true}, {"formula": "PbTe", "space_group": "Fm-3m", "share_of_atoms": 0.222, "formation_energy_eV_per_atom": -0.489, "structure_is_from": "the Materials Project"}], "energy_above_that_mixture_meV_per_atom": 13}, "structure": {"cell": {"a": 17.118, "b": 4.504, "c": 8.898, "beta": 109.37}, "sites": [["Cs", "4i", 0.1319, 0, 0.5436], ["Pb", "2a", 0, 0, 0], ["Zn", "4i", 0.3291, 0, 0.028], ["Te", "4i", 0.2031, 0, 0.1586], ["Te", "4i", 0.4753, 0, 0.2403]], "relaxed_in": "r²SCAN+rVV10", "before_relaxation": {"source": "a calculated one from the Alexandria database", "space_group": "C2/m", "cell": {"a": 17.435, "b": 4.589, "c": 9.037, "beta": 109.49}, "sites": [["Cs", "4i", 0.1308, 0, 0.5457], ["Pb", "2a", 0, 0, 0], ["Zn", "4i", 0.3292, 0, 0.0278], ["Te", "4i", 0.203, 0, 0.1568], ["Te", "4i", 0.4752, 0, 0.2384]]}}, "notes_on_the_results": {"notes": ["Through its 6 Te, Pb shares edges with 2 Pb and 4 Zn, and corners with 2 Zn. Through its 4 Te, Zn shares edges with 2 Pb and 2 Zn, and corners with 1 Pb and 2 Zn (Zn–Te–Zn 110°). That count leaves out Cs.", "No moments survive from a start with parallel spins.", "The band gap is indirect, from a point near k = (1, 0.19, −0.5) to Γ. The least direct gap lies at Γ. Here k is in the reciprocal axes of the conventional cell."], "on_the_method": {"known_error": "On compounds with a large volume per atom in our tests, it missed measured formation enthalpies by 0.06 eV per atom and volumes by 1.7% on average. Its competing phases and elements may have used any of our builds. Put on one zero, their energies agreed within 0.13 meV per atom in nine of ten, but about one magnetic run in fifty ended in another state."}}, "run_times": {"relaxation_and_ground_state": ["The learned potential PET-MAD, first guess at the structure, which DFT may not use (9 atoms): 11 s on 4 vCPUs (AMD EPYC).", "r²SCAN+rVV10 single point, 2 runs (9 atoms): 8 s (24 k-points) and 19 s (36 k-points, spin-polarised) on 4 vCPUs (Intel Xeon).", "r²SCAN+rVV10 relaxation, 2 runs (9 atoms): 12 s (135 k-points, 2 steps) and 18 s (60 k-points, 7 steps) on 16 vCPUs (Intel Xeon).", "r²SCAN+rVV10 single point with band energies (9 atoms, 36 k-points, bands at 65 k-points): 9 s on 16 vCPUs (Intel Xeon).", "r²SCAN+rVV10 single point with band energies, 2 runs (9 atoms, 36 k-points): 16 s (bands at 21 k-points) and 18 s (bands at 15 k-points) on 4 vCPUs (Intel Xeon).", "r²SCAN+rVV10+SOC single point with band energies, 2 runs (9 atoms, 24 k-points): 11 s (bands at 12 k-points) and 12 s (with a search for the band edges over many further k-points) on 16 vCPUs (Intel Xeon).", "Together these used 21 vCPU-minutes."]}}